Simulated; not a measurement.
{"formula": "TiAl3", "space_group": "I4/mmm", "property": "relaxed structure and formation energy", "method": {"name": "r²SCAN", "program": "dft", "known_error": "On alloys and other crystals with few anions or none in our tests, it missed measured formation enthalpies by 0.05 eV per atom and volumes by 1.5% on average."}, "notes": ["A learned potential took the relaxation's first steps, and DFT finished it. No distortion of lower symmetry was looked for, except any that an order of spins or orbitals brings, so the crystal may be unstable against one.", "The hull is built from a list of measured and predicted phases of these elements, in the same method. Most of those were relaxed by a learned potential and then loosely by DFT, which in a few left the potential's cell as it was.", "In our tests the cohesive energies of 22 transition metals missed by 0.4 eV per atom on average, and a compound carries its elements' errors in proportion.", "The states at the Fermi level are averaged over about 0.1 eV.", "A label such as Ti1 counts that element's sites, in the structure's order.", "The formation energy is relative to ω-Ti (lower in r²SCAN than its usual form) and fcc Al."], "structure": {"cell": {"a": 3.853, "c": 33.607}, "sites": [["Ti", "4e", 0, 0, 0.0583], ["Ti", "4e", 0, 0, 0.3136], ["Al", "4c", 0, 0.5, 0], ["Al", "4d", 0, 0.5, 0.25], ["Al", "4e", 0, 0, 0.1873], ["Al", "4e", 0, 0, 0.4377], ["Al", "8g", 0, 0.5, 0.1236]], "relaxed_in": "r²SCAN", "before_relaxation": {"source": "a calculated one from the Materials Cloud three-dimensional crystals database, as copied in the data set Massive Atomic Diversity", "space_group": "I4/mmm", "cell": {"a": 3.845, "c": 33.565}, "sites": [["Ti", "4e", 0, 0, 0.0582], ["Ti", "4e", 0, 0, 0.3136], ["Al", "4c", 0, 0.5, 0], ["Al", "4d", 0, 0.5, 0.25], ["Al", "4e", 0, 0, 0.1873], ["Al", "4e", 0, 0, 0.4377], ["Al", "8g", 0, 0.5, 0.1236]]}}, "values": {"formation_energy_eV_per_atom": -0.438, "energy_above_hull_meV_per_atom": 0, "cohesive_energy_eV_per_atom": 4.3, "band_gap_eV": 0.0, "states_at_fermi_level_per_eV_per_atom": 0.31, "unenhanced_sommerfeld_coefficient_mJ_per_K2_per_mol_of_atoms": 0.72, "density_g_per_cm3": 3.43, "volume_Å3_per_atom": 15.59, "magnetic_order": "none", "dimensions_of_bonding": 3, "is_polar": false, "nearest_neighbours_Å": {"Al–Al": 2.72, "Ti–Al": 2.72}, "neighbours": {"Ti1 and Ti2": "12 Al at 2.72 to 2.92 Å [cuboctahedron]", "Al1, Al2 and Al5": "8 Al at 2.72 to 2.88 Å and 4 Ti at 2.75 to 2.92 Å [cuboctahedron]", "Al3 and Al4": "4 Ti at 2.72 to 2.73 Å and 8 Al at 2.82 to 2.88 Å [cuboctahedron]"}, "shortest_distances_of_other_pairs_Å": {"Ti–Ti": 3.85}, "lowest_mixture_of_other_formulas": [{"formula": "Ti3Al7", "space_group": "C2/m", "share_of_atoms": 0.833, "formation_energy_eV_per_atom": -0.445, "structure_is_from": "Alexandria"}, {"formula": "Al", "share_of_atoms": 0.167}], "energy_above_that_mixture_meV_per_atom": -67}, "measured": ["Measured on TiAl3 (phase not stated): band gap 0 eV (metallic, no gap).", "Measured on Al3Ti (D0_22, I4/mmm): density 3.369 g/cm³.", "Measured on Al3Ti (D0_22, I4/mmm): density 3.45 g/cm³.", "Measured on Al3Ti (DO22, I4/mmm): formation enthalpy -146.4 kJ/mol (298 K).", "Measured on Al3Ti (γ, I4/mmm): formation enthalpy -142.3 kJ/mol, or -0.3687 eV/atom.", "Measured on Al3Ti (γ, I4/mmm): formation enthalpy -142.3 kJ/mol."], "notes_on_the_results": {"notes": ["No lower state came from starting with parallel or opposed spins."]}, "run_times": {"relaxation_and_ground_state": ["r²SCAN single point, 4 runs (16 atoms): from 6 s (200 k-points, light settings) to 16 s (49 k-points, spin-polarised) on 4 vCPUs (AMD EPYC), summing to 42 s.", "r²SCAN single point, 7 runs (spin-polarised, light settings): from 6 s (16 atoms, 243 k-points) to 71 s (32 atoms, 100 k-points) on 16 vCPUs, summing to 3.8 min.", "r²SCAN relaxation (16 atoms, 200 k-points, 4 steps): 9 s on 16 vCPUs (AMD EPYC).", "r²SCAN single point with band energies (16 atoms, 200 k-points, bands at 107 k-points): 13 s on 16 vCPUs (Intel Xeon).", "Together these used 69 vCPU-minutes."]}}